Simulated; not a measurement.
{"formula": "RbUO2(NO3)3", "space_group": "R-3c", "property": "phonon spectrum", "method": {"name": "harmonic phonons by finite displacements in r²SCAN", "program": "The DFT code for the forces and phonopy 4.13 for the interpolation, with our own scripts for the force constants and sums", "known_error": "In our tests of r²SCAN on insulators without moments, the highest optical frequency at Γ, without any longitudinal shift, was typically 1.3% from the measured one (91 crystals) and the entropy at 298 K 1.2% (62), with nine in ten within about 6 and 4%, but one soft polar mode was 30% too low."}, "notes": ["The force constants are from frozen waves at 4 distinct wavevectors, on a superlattice that is at least 16 Å across.", "The LO–TO splitting is from Born charges and ε∞ found by perturbation theory with r²SCAN.", "The optical frequencies at Γ are without the shift of the longitudinal modes.", "The sums over the modes are given whether or not the crystal survives to each temperature, and leave out anharmonicity and thermal expansion.", "An instability between the calculated wavevectors could be missed, as could a weak one to a uniform strain.", "The Debye temperature is that of a Debye spectrum with the same mean frequency, and can lie far from the usual one, which rests on the sound waves.", "The dispersion's lines are in the reciprocal axes of the conventional cell, and run from Γ up to the wave that doubles the primitive cell. A point with * is interpolated, which is least sure for the lowest branches, and can make a real mode imaginary. At ζ = 0 the longitudinal modes have their shift for that direction. Only the lowest and the highest modes are listed, and … stands for the rest.", "Wavevectors q are in the reciprocal axes of the conventional cell.", "The vibrations are calculated without spin–orbit coupling, which can shift them with such heavy atoms.", "The remaining notes are on the crystal's structure and ground state.", "Where empty 5f levels set the gap, that in r²SCAN can be far narrower than a hybrid functional's, and we haven't tested it against measurement.", "With spin–orbit coupling a gap in r²SCAN is usually too narrow, so it needn't be nearer the real one than the gap without."], "caution": "Some of these results are doubtful; see the notes after them.", "structure": {"cell": {"a": 9.425, "c": 18.851}, "sites": [["Rb", "6b", 0, 0, 0], ["U", "6a", 0, 0, 0.25], ["N", "18e", 0.3096, 0, 0.25], ["O", "12c", 0, 0, 0.1563], ["O", "18e", 0.4381, 0, 0.25], ["O", "36f", 0.0302, 0.4951, 0.911]], "relaxed_in": "r²SCAN", "starting_structure": "a measured one from the Crystallography Open Database"}, "values": {"has_imaginary_modes": null, "highest_frequency_cm-1": 1581, "optical_frequencies_at_gamma_cm-1": [33, 33, 48, 48, 48, 58, 59, 59, 61, 61, 75, 79, 79, 79, 83, 88, 88, 99, 103, 103, 104, 105, 105, 116, 116, 116, 125, 125, 141, 162, 162, 164, 179, 206, 206, 208, 208, 219, 219, 221, 221, 223, 223, 224, 227, 239, 239, 250, 250, 262, 262, 263, 263, 716, 716, 719, 719, 719, 719, 740, 740, 740, 740, 748, 753, 804, 804, 805, 806, 806, 806, 879, 887, 956, 962, 1051, 1051, 1052, 1052, 1053, 1055, 1269, 1283, 1283, 1288, 1299, 1299, 1536, 1538, 1538, 1546, 1546, 1574], "highest_longitudinal_frequency_at_gamma_cm-1": 1581, "frequencies_at_zone_boundary_cm-1": {"q = (0, 1/2, 1)": [17, 27, 27, 30, 32, 39, 48, 48, 52, 60, 64, 64, 68, 72, 74, 82, 84, 85, 89, 89, 90, 94, 102, 104, 106, 109, 111, 113, 124, 133, 139, 146, 152, 152, 169, 174, 209, 209, 209, 214, 217, 220, 220, 220, 224, 225, 227, 227, 242, 242, 246, 246, 257, 258, 269, 272, 715, 716, 719, 719, 720, 720, 740, 740, 740, 741, 750, 752, 805, 805, 805, 805, 806, 806, 881, 887, 959, 966, 1051, 1051, 1052, 1052, 1055, 1055, 1274, 1277, 1294, 1294, 1296, 1298, 1539, 1540, 1542, 1545, 1565, 1575], "q = (1/2, 0, 1/2)": [20, 20, 30, 30, 39, 39, 46, 46, 54, 54, 63, 63, 72, 72, 79, 79, 81, 81, 87, 87, 98, 98, 98, 98, 110, 110, 116, 116, 121, 121, 144, 144, 153, 153, 172, 172, 204, 204, 215, 215, 216, 216, 221, 221, 225, 225, 227, 227, 243, 243, 247, 247, 263, 263, 270, 270, 715, 715, 719, 719, 720, 720, 740, 740, 741, 741, 751, 751, 804, 804, 805, 805, 806, 806, 883, 883, 961, 961, 1051, 1051, 1052, 1052, 1055, 1055, 1274, 1274, 1296, 1296, 1300, 1300, 1537, 1537, 1544, 1544, 1576, 1576], "q = (0, 0, 3/2)": [27, 27, 27, 27, 40, 40, 52, 52, 52, 52, 66, 66, 70, 70, 70, 70, 82, 82, 94, 94, 94, 94, 97, 97, 113, 113, 113, 113, 132, 132, 143, 143, 143, 143, 175, 175, 209, 209, 209, 209, 219, 219, 219, 219, 223, 223, 227, 227, 245, 245, 245, 245, 261, 261, 261, 261, 716, 716, 719, 719, 719, 719, 740, 740, 740, 740, 751, 751, 805, 805, 805, 805, 806, 806, 884, 884, 971, 971, 1051, 1051, 1051, 1051, 1054, 1054, 1277, 1277, 1292, 1292, 1292, 1292, 1543, 1543, 1543, 1543, 1558, 1558]}, "dispersion_cm-1": {"(ζ, 0, 0)": {"ζ = 0": [0, 0, 0, 33, 33, 48, 48, 51, 58, 59, 59, 61, 65, 75, 79, 79, 82, 83, 88, 88, "…", 1536, 1538, 1546, 1546, 1574, 1581], "ζ = 3/4*": [18, 21, 29, 34, 35, 43, 46, 49, 49, 60, 60, 64, 69, 73, 73, "…", 1541, 1541, 1545, 1561, 1571], "ζ = 3/2": [17, 27, 27, 30, 32, 39, 48, 48, 52, 60, 64, 64, 68, 72, 74, "…", 1540, 1542, 1545, 1565, 1575]}, "(ζ, ζ, 0)": {"ζ = 0": [0, 0, 0, 33, 33, 48, 48, 51, 58, 59, 59, 61, 65, 75, 79, 79, 82, 83, 88, 88, "…", 1536, 1538, 1546, 1546, 1574, 1581], "ζ = 1/3*": [14, 22, 23, 29, 38, 39, 44, 49, 53, 60, 61, 65, 67, 72, 78, "…", 1539, 1543, 1543, 1572, 1576], "ζ = 1/2": [17, 27, 27, 30, 32, 39, 48, 48, 52, 60, 64, 64, 68, 72, 74, "…", 1540, 1542, 1545, 1565, 1575]}, "(0, 0, ζ)": {"ζ = 0": [0, 0, 0, 33, 33, 48, 48, 48, 58, 59, 59, 61, 61, 75, 79, 79, 79, 88, 88, 99, 103, 103, 104, 105, 105, "…", 1299, 1299, 1536, 1538, 1538, 1546, 1546, 1574], "ζ = 3/4*": [14, 14, 34, 34, 36, 36, 48, 48, 58, 58, 58, 62, 62, 74, 76, 76, 84, 91, 92, 92, 94, 96, 96, "…", 1297, 1297, 1540, 1540, 1543, 1545, 1545, 1570], "ζ = 3/2": [27, 27, 27, 27, 40, 40, 52, 52, 52, 52, 66, 66, 70, 70, 70, 70, 83, 83, 94, 94, 94, 94, 97, 97, 113, 113, 113, 113, 132, 132, 143, 143, 143, 143, 175, 175, 209, 209, 209, 209, 219, 219, 219, 219, 223, 223, "…", 1054, 1054, 1277, 1277, 1292, 1292, 1292, 1292, 1543, 1543, 1543, 1543, 1558, 1558]}}, "density_of_states": {"bin_width_cm-1": 100, "percent_of_modes": [24, 14, 21, 0, 0, 0, 0, 12, 8, 2, 6, 0, 6, 0, 0, 6]}, "mean_frequency_cm-1": 505, "mean_frequency_by_element_cm-1": {"Rb": 65, "U": 136, "N": 927, "O": 463}, "debye_temperature_of_the_mean_frequency_K": 969, "widest_gap_cm-1": 435, "branch_groups": [{"branches": 36, "range_cm-1": [0, 179], "kinetic_energy_percent": {"O": 64, "Rb": 17, "U": 12}}, {"branches": 12, "range_cm-1": [204, 228], "kinetic_energy_percent": {"O": 89}}, {"branches": 4, "range_cm-1": [239, 250], "kinetic_energy_percent": {"O": 96}}, {"branches": 4, "range_cm-1": [257, 280], "kinetic_energy_percent": {"O": 66, "U": 29}}, {"branches": 6, "range_cm-1": [715, 720], "kinetic_energy_percent": {"O": 96}}, {"branches": 6, "range_cm-1": [740, 753], "kinetic_energy_percent": {"O": 93}}, {"branches": 6, "range_cm-1": [804, 808], "kinetic_energy_percent": {"N": 76, "O": 24}}, {"branches": 2, "range_cm-1": [879, 888], "kinetic_energy_percent": {"O": 100}}, {"branches": 2, "range_cm-1": [956, 992], "kinetic_energy_percent": {"O": 88, "U": 12}}, {"branches": 6, "range_cm-1": [1051, 1055], "kinetic_energy_percent": {"O": 97}}, {"branches": 6, "range_cm-1": [1269, 1309], "kinetic_energy_percent": {"N": 71, "O": 29}}, {"branches": 6, "range_cm-1": [1535, 1581], "kinetic_energy_percent": {"N": 67, "O": 33}}], "zero_point_energy_meV_per_atom": 93.9, "vibrational_free_energy_meV_per_atom": {"50 K": 93, "100 K": 89, "200 K": 74, "298 K": 52, "600 K": -46, "1000 K": -227}, "vibrational_entropy_J_per_K_mol_atoms": {"50 K": 4.4, "100 K": 10.1, "200 K": 18.5, "298 K": 24.5, "600 K": 37.5, "1000 K": 48.8}, "isochoric_heat_capacity_J_per_K_mol_atoms": {"50 K": 6.0, "100 K": 10.3, "200 K": 13.9, "298 K": 16.2, "600 K": 20.9, "1000 K": 23.1}, "isochoric_specific_heat_at_298_K_J_per_g_K": 0.48, "mean_on_site_force_constant_N_per_m": {"Rb": 24, "U": 806, "N": 937, "O": 363}, "rms_displacement_along_one_axis_at_298_K_Å": null, "rms_displacement_along_one_axis_at_0_K_Å": null, "rms_displacement_by_axis_at_298_K_Å": null}, "ground_state": {"method": "r²SCAN", "program": "dft", "energy_above_hull_meV_per_atom": 0, "magnetic_order": "none"}, "notes_on_the_results": {"notes": ["The zone's boundary is listed only where a wave doubles the cell. The softest mode there has 38% of its kinetic energy on O, 36% on U and 18% on Rb, and moves the atoms mostly perpendicular to c. O moves furthest.", "A mode at Γ or on the zone's boundary is too soft, beside the calculation's noise, to be sure of its frequency or that it's real, so the displacements are unsettled and may be far off, and the sums at 50 to 200 K are less sure than the rest."]}, "run_times": {"this_property": ["r²SCAN single point (32 atoms, 4×4×4 k-mesh): 48 s on 4 vCPUs (AMD EPYC).", "r²SCAN single point, 79 runs: from 48 s (32 atoms, 4×4×4 k-mesh) to 3.8 min (64 atoms, 32 k-points) on 16 vCPUs, summing to 2.4 h.", "r²SCAN DFPT permittivity and Born charges with their ground state (32 atoms, 3×3×3 k-mesh): 87 s on 16 vCPUs (AMD EPYC).", "phonopy, phonon spectrum and thermal properties from given force constants (32 atoms): 6 s on 4 vCPUs (AMD EPYC).", "phonopy, phonon density of states from given force constants (32 atoms): 3 s on 4 vCPUs (AMD EPYC).", "phonopy, phonon dispersion from given force constants (32 atoms): 2 s on 4 vCPUs (AMD EPYC).", "Together these used 38 vCPU-hours."]}}